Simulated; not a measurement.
{"formula": "BaNiSn3", "space_group": "Pmn2_1", "property": "optical response and colour of a metal", "method": {"name": "r²SCAN", "program": "dft", "known_error": "In our tests on 21 metals, its reflectance near 633 nm missed the measured one by 4 percentage points in the median, but by 19 to 28 in copper, TiN and AuAl₂, and in an earlier test by 38 in VN."}, "notes": ["The spectrum is that of independent particles, without local fields or spin–orbit coupling. The free electrons' damping isn't calculated, but taken as 0.1 eV. The transitions between bands are smeared by 0.1 eV, and their lifetimes, which would smooth peaks and dips, are left out.", "A reflectance is a flat surface's at normal incidence, and the colour is that of its mirror reflection in daylight. They and ε are means over polarisations. The film is free-standing and has that mean ε, and the sunlight is AM1.5G. The sphere is far smaller than the wavelength, and a value for a range is a mean over photon energy.", "The lowest plasmon is taken as the first energy at which ε₁ rises through zero with an ε₂ under 2, or under 5 if that zero is sharp. The strongest peak of energy loss can lie far higher. Over 8 eV ε₁ often grazes zero, so the plasmon can be many eV wide, and another zero could have counted. Its energy hasn't been tested against measurement.", "The remaining notes are on the crystal's structure and ground state.", "Another structure of this formula, one from the Materials Project in space group I4mm, lies 86 meV per atom below the crystal."], "values": {"unscreened_plasma_energy_of_free_electrons_eV": 1.85, "least_unscreened_plasma_energy_over_polarisations_eV": 1.51, "polarisation_of_plasmon_and_onset": "along c", "lowest_plasmon_eV": 11.51, "interband_onset_eV": null, "reflectance_percent": {"450 nm": 54, "550 nm": 58, "633 nm": 61, "650 nm": 62}, "permittivity_at_633_nm": {"ε1": -7.2, "ε2": 21}, "interband_ε2": {"0.5 eV": 70, "0.75 eV": 53, "1 eV": 46, "1.25 eV": 42, "1.5 eV": 34, "2 eV": 20, "3 eV": 12, "5 eV": 6.2}, "plasmonic_quality_−ε1/ε2_at_633_nm": 0.34, "colour_CIELAB": {"L*": 81, "a*": 0, "b*": 4, "C*": 4}, "sunlight_absorbed_by_an_opaque_piece_percent": 39, "daylight_through_a_10_nm_film_percent": 24, "width_of_hyperbolic_range_eV": 0.0, "absorption_of_a_small_sphere_in_water_um2_per_um3": {"400 to 700 nm": 17, "700 to 1350 nm": 4.0}, "mean_interband_ε2_from_800_to_2500_nm": 47}, "structure": {"cell": {"a": 6.726, "b": 6.599, "c": 6.138}, "sites": [["Ba", "2a", 0, 0.1262, 0], ["Ni", "2a", 0, 0.5902, 0.2501], ["Sn", "2a", 0, 0.8145, 0.5686], ["Sn", "4b", 0.2441, 0.3592, 0.4538]], "relaxed_in": "r²SCAN", "starting_structure": "a calculated one from the Alexandria database"}, "ground_state": {"method": "r²SCAN", "program": "dft", "energy_above_hull_meV_per_atom": 96, "magnetic_order": "none"}, "notes_on_the_results": {"notes": ["The free electrons' plasma energy is 1.85 eV (2.0 along a, 1.5 along b and 2.0 along c). The plasmon is given for light polarised along c, where the crystal conducts best. That polarisation's ε₁ first rises through zero at 0.18 eV, but with an ε₂ of 82 that is too damped to count as a plasmon. The lowest zero that is sharp, or has little loss, is the plasmon at 11.51 eV.", "Up to 8 eV, the mean ε₂ of the transitions between bands has a local peak of 72 at 0.5 eV. For light polarised along c, the ε₂ of the transitions between bands is already over 1 at 0.3 eV, the lowest energy that is looked at, so no onset is given. A clear window, in which it stays under 1 just above the plasmon, is looked for only where the plasmon lies under 5 eV.", "At 633 nm, by axis, ε is −9.0 + 23i along a, −2.3 + 15i along b and −10 + 25i along c. Depending on the polarisation, it reflects 64% along a, 53% along b and 66% along c, a contrast of 13 points.", "The absorption of a small sphere of it in water has no strong, clear peak between 0.5 and 5 eV, but rises to 86 μm² per μm³ by 5 eV. The sphere's plasmon needs ε₁ near −3.5 and a small ε₂.", "From 1.07 eV to 1.53 eV, ε₁ is negative for one polarisation and positive for another. But to count as hyperbolic it has to be larger in size than ε₂ in both, and no such range is 0.05 eV wide. Within that stretch it comes nearest at 1.35 eV, where ε is −2.6 + 44i along a, −5.6 + 31i along b and 8.7 + 46i along c."]}, "run_times": {"this_property": ["r²SCAN single point with independent-particle optics (10 atoms, 240 k-points, 120-point k-mesh for the optics, 166 bands, k·p interpolation between the k-points): 3.5 min on 4 vCPUs (Intel Xeon)."]}}